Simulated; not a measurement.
{"fragment": "SiHF2", "formula": "SiHF2", "face": "Rh(100)", "about": "Part of a network of reactions for the thermal atomic layer deposition of Rh on itself. The slab was cut from the crystal at rev-vdW-DF2's lattice (a = 3.811 Å), and is 7.6 Å thick, with its lowest 60% of atoms held. In rev-vdW-DF2 its surface energy is 14% above that of the lowest face that was tried, (111). In rev-vdW-DF2's tests of this slab with Cl, CO and an adatom, a finer k-mesh than the energies' moved an energy of adsorption by up to 0.01 eV (0.6%), a wider cell (where the site was the same) by 0.007 eV (0.4%), and more held layers by 0.02 eV (1.1%), where the percentages are of those energies' mean size.", "method": "Plane-wave PAW DFT. rev-vdW-DF2 made the structures and vibrations, from starts that learned potentials proposed, and r²SCAN+rVV10, optB88-vdW and RPBE are single points on those structures. optB88-vdW is close kin to rev-vdW-DF2, so their agreement shows little, and RPBE has no dispersion, so it binds large fragments too weakly. A star marks what is adsorbed. Each fragment is alone in its cell on a clean face, where a film that grows is crowded and rough. Energies are electronic, with no zero-point energy unless they say so. The slab is Rh80, with its lowest 48 atoms held, in a cell of 1.16 nm² by 25 Å, with a dipole correction. Its k-mesh is 2×2 shifted for structures and 3×3 for energies, which are extrapolated from a Gaussian smearing of 0.2 eV. Each energy had a search for lower electronic states. rev-vdW-DF2's also tested for a magnet, and the other methods have spin only where it found one. Free molecules and solids were relaxed in rev-vdW-DF2 too, in cells and meshes of their own, and each method has one cutoff for them and the slab. Atoms count as bonded within 1.22 times the sum of their covalent radii plus 0.1 Å, and hollows of different stacking aren't told apart. Wavenumbers are with the slab held still, so by the reduced mass the stretch of a bond to one of its atoms is too low, by up to about half where that atom is much the lighter.", "search": "The learned potential PET-MAD relaxed 112 starts, which were made by docking it at random sites. It then tried 64 changes to the lowest. Another learned potential relaxed 144 more starts. DFT relaxed 5 of the proposed structures.", "known_errors": ["Against 9 binding energies of H, O and small molecules on Ru, Rh and Ir, derived from measurements, the mean absolute error was 0.33 eV (29% of the mean size) in rev-vdW-DF2, 0.49 (43%) in r²SCAN+rVV10, 0.33 (29%) in optB88-vdW and 0.29 (25%) in RPBE. In rev-vdW-DF2, all of them were too strong. RPBE's error is mostly that of NH₃ and two alkanes, which it binds too weakly or not at all. In rev-vdW-DF2, 7 differences between them of over 0.2 eV (0.61 on average) were 25% off, and 100% had the right sign. So rev-vdW-DF2 missed our pass mark (0.2 eV and 25%, with differences under 50% off and 85% right in sign). Trends between faces are barely tested. No measured case had a halogen, a precursor or a large ligand, or was on Mo or a compound.", "A random 75 early fragments were searched again, about three times as hard and from another seed. In rev-vdW-DF2 that found a state over 0.1 eV lower (3% of a mean formation energy) in 6 of them, by at most 0.8 eV. The larger ones among them had had about 50 to 65 starts on PET-MAD, where later ones have 112."], "first_starts_that_became_something_else_on_PET-MAD": {"SiF2* + H*": 108}, "formation_energy_eV": {"reaction": "2 HF(g) + SiH4(g) → SiHF2* + 2.5 H2(g)", "rev-vdW-DF2": -3.61, "r²SCAN+rVV10": -3.98, "optB88-vdW": -3.73, "RPBE": -2.82, "range": "1.16 eV, 33% of their mean size (0.37 eV without RPBE)", "signs": "agree"}, "in_rev-vdW-DF2": {"bonded": "Si to 1 Rh", "bonds_to_the_slab_Å": {"Si2–Rh(s)": [2.3]}, "own_bonds_Å": {"F1–Si2": 1.63, "Si2–H3": 1.49, "Si2–F4": 1.63}, "bader_charge_e": 0.22, "bader_charges_e": {"F1": -0.86, "Si2": 2.56, "H3": -0.62, "F4": -0.86}, "work_function_eV": {"clean": 5.37, "with_it": 5.62}, "d_band_centre_of_the_bonded_atoms_when_clean_eV": -1.69, "largest_move_of_a_slab_atom_Å": 0.03, "wavenumbers_cm-1": "28 38 40 127 152 285 324 742 756 769 801 2128", "structure_Å": "F1 0.00 0.00 2.73; Si2 -0.26 1.54 2.26; H3 0.58 2.36 3.18; F4 -1.79 1.81 2.74; Rh(s) 0.12 1.92 0.02"}, "run_times": ["a search for a fragment's poses with the learned potential PET-MAD (84 atoms): 679 s on 16 vCPUs (AMD EPYC).", "relaxations with a learned potential, and not DFT (84 atoms): 13 s on one shared H100.", "rev-vdW-DF2 relaxation of a slab, 6 runs (80 to 84 atoms): 67 to 295 s each on 16 vCPUs (AMD EPYC, Intel Xeon).", "rev-vdW-DF2 single point on a slab, with a search for lower electronic states, 3 runs (80 to 84 atoms): 36 to 509 s each on 16 vCPUs (AMD EPYC).", "r²SCAN+rVV10 single point on a slab, with a search for lower electronic states, 2 runs (80 to 84 atoms): 157 to 221 s each on 16 vCPUs (AMD EPYC).", "optB88-vdW single point on a slab, with a search for lower electronic states, 2 runs (80 to 84 atoms): 129 to 162 s each on 16 vCPUs (Intel Xeon).", "RPBE single point on a slab, with a search for lower electronic states, 2 runs (80 to 84 atoms): 62 to 153 s each on 16 vCPUs (Intel Xeon).", "rev-vdW-DF2 force constants of an adsorbate by finite differences in the DFT code (84 atoms): 454 s on 16 vCPUs (AMD EPYC)."]}